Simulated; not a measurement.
{"formula": "RbLiHfSe3", "space_group": "Cmcm", "property": "band gap", "method": {"name": "HSE06, without phonons or spin–orbit coupling, but for the values that name the coupling", "program": "dft", "known_error": "In our tests on 150 semiconductors to which it gave 1 to 4 eV, HSE06 missed the measured gap by 0.3 eV on average, and was up to about 1 eV too narrow in ionic ones."}, "notes": ["The change that spin–orbit coupling makes to the gap is from HSE06 made self-consistent with it.", "In our tests on 16 gaps under 4 eV, HSE06 with the coupling was 0.2 eV narrower than measured on average, and it can be 1 eV narrower in an ionic crystal.", "Coordinates of k are in the reciprocal axes of the conventional cell."], "structure": {"cell": {"a": 3.925, "b": 14.808, "c": 10.356}, "sites": [["Rb", "4c", 0, 0.2588, 0.25], ["Li", "4c", 0, 0.5425, 0.25], ["Hf", "4a", 0, 0, 0], ["Se", "4c", 0, 0.9463, 0.25], ["Se", "8f", 0, 0.3788, 0.543]], "relaxed_in": "r²SCAN+rVV10", "starting_structure": "a calculated one, made by putting other elements into a structure from the Materials Project or the Crystallography Open Database and relaxing it with the learned potential PET-OMat"}, "values": {"band_gap_eV": 1.87, "gap_type": "indirect", "valence_top_at": "Γ", "conduction_bottom_at": "zone-boundary point k = (0, 1, 0)", "least_direct_gap_eV": 1.96, "least_direct_gap_at": "Γ", "band_gap_with_spin_orbit_eV": 1.76, "least_direct_gap_with_spin_orbit_eV": 1.85}, "ground_state": {"method": "r²SCAN+rVV10", "program": "dft", "energy_above_hull_meV_per_atom": 0, "band_gap_eV": 1.44, "band_gap_with_spin_orbit_eV": 1.33, "magnetic_order": "none"}, "run_times": {"this_property": ["HSE06 single point with band energies, 2 runs (12 atoms): 10 s (20 k-points, bands at 1 k-point) and 89 s (81 k-points, bands at 8 k-points) on 16 vCPUs.", "HSE06+SOC single point with band energies (12 atoms, 20 k-points, bands at 1 k-point): 74 s on 32 vCPUs (Intel Xeon).", "Together these used 66 vCPU-minutes."]}}